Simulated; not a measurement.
{"formula": "AgRhF6", "space_group": "P-1", "property": "refractive index and optical absorption", "method": {"name": "r²SCAN by independent particles, moved to HSE06's gap, without excitons, local fields, phonons or spin–orbit coupling", "program": "dft", "known_error": "We have no test on magnets, and in our tests on 54 other crystals with direct gaps over 1.2 eV, it missed the refractive index measured below the gap by 3% on average."}, "notes": ["The onsets share the error of HSE06's gap. In our one test on a magnet of a 4d or 5d metal HSE06's gap was about 2 eV wider than the measured one, and in 44 magnetic insulators of 3d metals it missed by 0.7 eV on average.", "Coordinates of k are in the reciprocal axes of the conventional cell.", "The remaining notes are on the crystal's structure and ground state.", "r²SCAN can choose the wrong magnetic order, or give one to a crystal that really has none."], "caution": "Some of these results are doubtful; see the notes after them.", "values": {"refractive_index_at_long_wavelengths": 2.83, "electronic_permittivity": 8.02, "refractive_index_at_589_nm": 1.84, "refractive_index_at_589_nm_by_polarisation": {"at 14° from c": 1.45, "at 13° from a": 2.38, "nearly perpendicular to the ac plane": 2.17}, "birefringence_at_long_wavelengths": 0.858, "birefringence_at_589_nm": 0.922, "abbe_number": null, "onset_of_direct_absorption_at_1_per_μm_eV": 1.58, "onset_above_band_gap_eV": 0.04, "onset_of_direct_absorption_at_10_per_μm_eV": 1.6, "direct_absorption_at_589_nm_per_μm": 84, "efficiency_of_an_ideal_solar_cell_0.5_μm_thick_by_direct_absorption_percent": 29.7}, "structure": {"cell": {"a": 4.986, "b": 5.034, "c": 5.551, "alpha": 113.66, "beta": 91.44, "gamma": 118.79}, "sites": [["Ag", "1a", 0, 0, 0], ["Rh", "1f", 0.5, 0, 0.5], ["F", "2i", 0.1222, 0.5741, 0.2775], ["F", "2i", 0.2677, 0.1524, 0.7212], ["F", "2i", 0.4355, 0.1728, 0.2641]], "relaxed_in": "r²SCAN", "starting_structure": "a calculated one from the Alexandria database"}, "ground_state": {"method": "r²SCAN", "program": "dft", "energy_above_hull_meV_per_atom": 0, "magnetic_order": "ferromagnetic"}, "notes_on_the_results": {"notes": ["Every transition is moved up by 1.41 eV, which makes the least direct gap 1.58 eV, as in HSE06. The band gap in HSE06 is 1.54 eV, and without phonons nothing is absorbed between the two.", "The transition across r²SCAN's least direct gap, at a point near k = (0.13, 0.13, −0.56), is weak: its Kane energy 2|p|²/m is 0.10 eV, as a mean over polarisations. No transition at that point up to 3.0 eV higher has a mean Kane energy of 1 eV. But absorption is strong just above that gap, so the transition across the least direct gap doesn't describe the edge.", "The polarisations' onsets lie close together: their spread, from where one reaches 1 per μm to where all do, is 0.04 eV.", "Up to 9 eV, the mean ε₂, smoothed by 0.1 eV, has peaks of 24 at 1.8 eV, 1.5 at 3.6 eV, 4.4 at 4.8 eV and 2.0 at 6.3 eV.", "Light of 589 nm lies above the direct gap, so the index there is the real part of a complex one, which we haven't tested and which can change fast with the wavelength. The mean index doesn't rise from 656 nm to 486, where it is 3.78 and 0.89, so it has no Abbe number.", "Sunlight (AM1.5G) offers 27.7 mA/cm² above the band gap of 1.54 eV, of which a film 500 nm thick on a mirror, with no reflection at its front, absorbs 26.0. With only the radiative loss of a perfect absorber with that gap, a film's efficiency would be 29.7%. That is as uncertain as the absorption near the edge.", "The shift exceeds the gap that it corrects, so the strength of the absorption near the edge is uncertain. Where that absorption is strong, the index is uncertain too, even at long wavelengths. In a magnet one shift for all transitions is crude, and those within an ion's own shell, which colour many such crystals, are missing.", "The remaining notes are on the crystal's structure and ground state.", "The crystal's relaxation began in space group C2/m with 8 atoms in the primitive cell, and didn't keep that symmetry.", "Without a U, the gap in r²SCAN of a compound with moments on an open d shell can be several times too narrow.", "The ground state leaves out spin–orbit coupling, which is strong on Rh, and can change or remove the moments, and with them the order and any gap."]}, "run_times": {"this_property": ["HSE06 single point with band energies (8 atoms, 80 k-points, bands at 11 k-points, spin-polarised): 36 s on 16 vCPUs (AMD EPYC).", "r²SCAN single point with independent-particle optics (8 atoms, 432 k-points, 70 bands, k·p interpolation between the k-points, spin-polarised): 44 s on 16 vCPUs (AMD EPYC).", "r²SCAN single point with independent-particle optics (8 atoms, 432 k-points, 1 k-point for the optics, 15 empty bands, spin-polarised): 34 s on 16 vCPUs (AMD EPYC).", "Together these used 30 vCPU-minutes."]}}